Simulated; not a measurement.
{"formula": "MoO(AsF6)F3", "space_group": "P2_1/c", "property": "electric field gradients and quadrupole couplings", "method": {"name": "r²SCAN+rVV10", "program": "dft", "known_error": "In our tests on 74 crystals, 83 quadrupole couplings of various elements lay typically 10% from the measured ones, and within 25% four times in five, though small ones can be far off."}, "notes": ["The gradients are for atoms at rest. Vzz is the tensor's principal value of largest size. A coupling is the size of eQVzz/h, for the isotope's tabulated quadrupole moment Q (Stone, IAEA, INDC(NDS)-0833, 2021). A site's number counts its element's sites in the structure's order.", "The remaining notes are on the crystal's structure and ground state.", "In a wide-gap oxide of Ti, V, Nb, Ta, Mo or W, the gap in r²SCAN+rVV10 is typically 0 to 15% below the measured edge of absorption, by our tests."], "caution": "Some of these results are doubtful; see the notes after them.", "values": {"sites": {"Mo": {"Vzz_1e21_V_per_m2": -12.6, "asymmetry": 0.69, "isotope": "95Mo", "quadrupole_coupling_size_MHz": 6.7, "highest_NQR_line_MHz": 1.87}, "As": {"Vzz_1e21_V_per_m2": 15.5, "asymmetry": 0.02, "Vzz_axis": "towards a neighbouring F", "isotope": "75As", "quadrupole_coupling_size_MHz": 117, "highest_NQR_line_MHz": 58.4}, "O": {"Vzz_1e21_V_per_m2": 4.02, "asymmetry": 0.81, "isotope": "17O", "quadrupole_coupling_size_MHz": 2.49, "highest_NQR_line_MHz": 0.678}, "F1": {"Vzz_1e21_V_per_m2": 7.54, "asymmetry": 0.71}, "F2": {"Vzz_1e21_V_per_m2": 8.5, "asymmetry": 0.61}, "F3": {"Vzz_1e21_V_per_m2": 8.51, "asymmetry": 0.6}, "F4": {"Vzz_1e21_V_per_m2": 19.4, "asymmetry": 0.14}, "F5": {"Vzz_1e21_V_per_m2": 21.3, "asymmetry": 0.06}, "F6": {"Vzz_1e21_V_per_m2": 21.7, "asymmetry": 0.07}, "F7": {"Vzz_1e21_V_per_m2": 19.3, "asymmetry": 0.11}, "F8": {"Vzz_1e21_V_per_m2": 21.4, "asymmetry": 0.12}, "F9": {"Vzz_1e21_V_per_m2": 21.3, "asymmetry": 0.09}}}, "structure": {"cell": {"a": 7.089, "b": 9.907, "c": 11.312, "beta": 126.25}, "sites": [["Mo", "4e", 0.0223, 0.1849, 0.1647], ["As", "4e", 0.3931, 0.0102, 0.6897], ["O", "4e", 0.2434, 0.746, 0.4196], ["F", "4e", 0.0133, 0.5134, 0.2979], ["F", "4e", 0.0325, 0.142, 0.0118], ["F", "4e", 0.173, 0.2507, 0.3496], ["F", "4e", 0.1683, 0.1391, 0.6498], ["F", "4e", 0.1918, 0.6111, 0.1505], ["F", "4e", 0.2826, 0.0179, 0.5089], ["F", "4e", 0.4039, 0.115, 0.2793], ["F", "4e", 0.4182, 0.6385, 0.7718], ["F", "4e", 0.4917, 0.0088, 0.8691]], "relaxed_in": "r²SCAN+rVV10", "starting_structure": "a guess, made by putting other elements into another crystal's structure, and relaxing or resizing it with learned potentials"}, "ground_state": {"method": "r²SCAN+rVV10", "program": "dft", "energy_above_hull_meV_per_atom": 0, "magnetic_order": "none"}, "notes_on_the_results": {"notes": ["Among the atoms of As, Vzz lies along 2 different directions.", "By Löwdin's projections, As's p orbital along the axis of Vzz holds 0.56 electrons, and the two across it 0.56 each on average. These counts move charge from anions to cations, so they compare only between sites with like neighbours, and to about 0.03 electron. In our tests an imbalance of under 0.2 electron followed the gradient poorly.", "Where the asymmetry is near 1, Vzz's sign and axis say little."]}, "run_times": {"this_property": ["r²SCAN+rVV10 single point with electric field gradients (48 atoms, 72 k-points): 27 s on 16 vCPUs (AMD EPYC).", "r²SCAN+rVV10 single point (48 atoms, 72 k-points): 53 s on 16 vCPUs (Intel Xeon).", "Together these used 21 vCPU-minutes."]}}